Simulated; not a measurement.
{"material": "amorphous B₁O₁.₂₉N₀.₁₄ on monolayer MoSe₂", "family": "amorphous insulators on monolayer channels", "design": {"channel": "MoSe2", "host": "B", "guest": null, "share": 0.4, "nitrogen": 0.1}, "what": "one periodic stack of amorphous B₁O₁.₂₉N₀.₁₄ and monolayer MoSe₂, with two interfaces", "formula": "Mo12B66H8N10O88Se24", "method": "A stack is periodic, with one perfect trigonal prismatic sheet of 12 formula units between the two faces of a film of the insulator. The film was melted and quenched alone by the learned potential PET-MAD, with every mass set to 25 u, and four hydrogens on each face, which extra anions balance (two H₂O in an oxide). Restraints kept it within 21 Å, the anions apart, and each hydrogen on an anion near its face. That potential, with D3's dispersion, laid the sheet on the film and set the stack's height. Then r²SCAN+rVV10 relaxed its atoms for up to about eight steps at Γ, and r²SCAN at one other k-point lined up the sheet and the film's middle by the potentials at their atoms. The insulator's edges are medians over 6 cells of the glass alone, which PET-MAD quenched and r²SCAN relaxed. They are from PBE0 with 1/ε∞ of exact exchange, in one snapshot of PET-MAD's zero-point and 300 K vibrations. The sheet is cut from the 2H crystal, as r²SCAN+rVV10 relaxes that. Its edges are the free sheet's in HSE06, each moved as spin–orbit coupling moves r²SCAN's. The code is our DFT code, but for the crystal, the spin–orbit shifts and the glass's ε∞, which are VASP's. VASP is version 6.6.1, in our patched build r9 for the channel, and its unpatched build for the permittivity. Stacks and cells of the glass are tested by their structures, with limits of our own, and those that fail are left out of the means. A stack fails if its film flew apart in the melt, if its film is polarised, if it holds a molecule of N₂, or if it partly crystallised. A cell of the glass fails for either of the last two reasons, and also counts as partly crystallised if neighbouring cations' bond-order vectors q₆ overlap by over 0.5 on average. One with a bond between two anions is also run in r²SCAN on 2×2×2 k-points, and fails unless it has a gap of at least 0.5 eV there. Any that fail several tests are counted under only one. The method's own check against measurements was made without these tests. A film counts as polarised if its ions' formal charges, such as −2 for O, add up to a dipole of over 15 e Å, or if its potential varies by over 1 eV with depth. That potential is r²SCAN's at the atoms, less the bulk glass's, averaged over each of six layers 3 Å deep, and without the part that the two surfaces share in the median of this design's films. In 1 of the 6 cells of the glass that count, the relaxation stopped with a force of over 0.1 eV/Å left. The largest is 0.14 eV/Å.", "check_against_measurements": {"summary": "This method failed its check, against 20 barriers for holes by photoemission on MoS₂ and WS₂ of one or more layers. A change of insulator was 1.31 eV off (root mean square), where 0.5 was allowed and predicting no change gives 1.28. The values were 1.0 eV off, and the worst, one each of TiO₂ and ZnO, 2.5 eV. Three changes of channel on silica were 0.95 eV off, against 0.57. Six conduction edges by internal photoemission were from 0.4 eV too low to 1.4 eV too high. These figures are from before hydrogen was tethered to the anions in the melt. The channel's gap, which the barrier for electrons subtracts, is unchecked, as are the density, the permittivity and the bonds.", "properties": {}}, "caveats": ["A stack has a gap if r²SCAN gives it over 0.3 eV at its one k-point. The others are averaged in, and the mean is unsound if they are the majority.", "By our own rule, a cell is partly crystallised if its cations' strongest Bragg peak is over half a perfect crystal's. Glassy ones have 0.15 to 0.4 of it, and some lie between.", "The hybrid's gaps of these glasses can miss those of real films by about 2 eV either way. Silica's is 9.9 eV against a measured 8.9 (Afanas'ev and Stesmans, 2000).", "The quick quench leaves defects in some films, such as molecules of water, or silicon with under four anions."], "caution": "Some of these results are doubtful; see the notes after them.", "this_stack": {"electron_barrier_ev": 3.162, "hole_barrier_ev": 4.366, "r2scan_gap_at_one_k_point_ev": 2.004}, "mean_of_all_stacks": {"electron_barrier_ev": 3.299, "hole_barrier_ev": 4.225, "percent_with_a_gap": 100.0}, "stacks_in_the_mean": "8 of 16", "partly_crystallised": false, "strongest_bragg_peak_of_the_cations": 0.15, "closest_pair_across_without_hydrogen": {"atoms": "Se–B", "angstrom": 3.14}, "hydrogens_on_no_anion": 0, "oxygens_with_two_or_more_hydrogens": 1, "quench_ps": 14.7, "structure_from_learned_potential": {"lattice_angstrom": [[11.46, 0.0, 0.0], [-5.73, 9.924, 0.0], [0.0, 0.0, 28.473]], "sites_fractional": [["Mo", 0.1671, 0.6629, 0.065], ["Se", 0.8343, 0.3302, 0.007], ["Se", 0.834, 0.3299, 0.1232], ["Mo", 0.334, 0.9968, 0.0648], ["Se", 0.0007, 0.6634, 0.0068], ["Se", 0.001, 0.6637, 0.1232], ["Mo", 0.1683, 0.1639, 0.065], ["Se", 0.8341, 0.8299, 0.0072], ["Se", 0.835, 0.8308, 0.1235], ["Mo", 0.3341, 0.496, 0.0656], ["Se", 0.0012, 0.1635, 0.0071], ["Se", 0.0014, 0.1637, 0.1232], ["Mo", 0.5013, 0.8304, 0.0652], ["Se", 0.1678, 0.496, 0.0071], ["Se", 0.1671, 0.4968, 0.1234], ["Mo", 0.5015, 0.3307, 0.0651], ["Se", 0.1677, 0.9971, 0.0067], ["Se", 0.1676, 0.9968, 0.1228], ["Mo", 0.6685, 0.6634, 0.0656], ["Se", 0.3351, 0.3307, 0.0068], ["Se", 0.3345, 0.3298, 0.1233], ["Mo", 0.8344, 0.9969, 0.0653], ["Se", 0.5012, 0.6622, 0.0082], ["Se", 0.5009, 0.6641, 0.1236], ["Mo", 0.668, 0.1635, 0.065], ["Se", 0.3337, 0.8295, 0.0071], ["Se", 0.3342, 0.8299, 0.1226], ["Mo", 0.8343, 0.4968, 0.0652], ["Se", 0.5012, 0.1639, 0.0068], ["Se", 0.5008, 0.163, 0.1228], ["Mo", 0.001, 0.8303, 0.065], ["Se", 0.6684, 0.4973, 0.0072], ["Se", 0.6681, 0.4969, 0.1233], ["Mo", 0.0008, 0.3299, 0.0652], ["Se", 0.6679, 0.9968, 0.0069], ["Se", 0.6677, 0.9971, 0.1233], ["N", 0.0392, 0.7597, 0.5596], ["O", 0.2125, 0.5271, 0.4975], ["B", 0.8133, 0.2301, 0.7593], ["O", 0.2774, 0.4964, 0.7866], ["O", 0.8537, 0.5848, 0.8259], ["N", 0.0705, 0.4808, 0.5667], ["B", 0.6669, 0.4864, 0.3222], ["O", 0.0215, 0.0663, 0.3842], ["B", 0.2749, 0.993, 0.6705], ["B", 0.2316, 0.4863, 0.3083], ["O", 0.7215, 0.6639, 0.7865], ["N", 0.0501, 0.1326, 0.6461], ["O", 0.5958, 0.558, 0.4571], ["B", 0.5582, 0.2419, 0.354], ["O", 0.0214, 0.3392, 0.6374], ["O", 0.8423, 0.7679, 0.2813], ["B", 0.4545, 0.6129, 0.3577], ["B", 0.3079, 0.9428, 0.2308], ["O", 0.7384, 0.2661, 0.4763], ["B", 0.5468, 0.434, 0.4775], ["B", 0.7857, 0.1411, 0.5784], ["B", 0.1459, 0.6098, 0.5901], ["O", 0.0226, 0.8094, 0.7403], ["O", 0.6613, 0.4414, 0.7776], ["O", 0.0512, 0.9274, 0.2486], ["B", 0.886, 0.9708, 0.3842], ["N", 0.3543, 0.5693, 0.331], ["B", 0.4863, 0.8713, 0.7757], ["O", 0.8471, 0.655, 0.6885], ["B", 0.0025, 0.8877, 0.8338], ["O", 0.918, 0.4961, 0.671], ["B", 0.1201, 0.8363, 0.3403], ["O", 0.3355, 0.9372, 0.8467], ["O", 0.9872, 0.7963, 0.3447], ["B", 0.3756, 0.1438, 0.7419], ["B", 0.1776, 0.801, 0.5479], ["B", 0.0215, 0.8391, 0.5867], ["O", 0.3161, 0.4668, 0.8663], ["O", 0.4643, 0.8922, 0.9021], ["O", 0.4369, 0.323, 0.4587], ["O", 0.9838, 0.5339, 0.8798], ["O", 0.4906, 0.1196, 0.6118], ["O", 0.808, 0.9525, 0.3463], ["B", 0.3792, 0.6989, 0.7143], ["O", 0.8356, 0.4726, 0.5168], ["O", 0.2912, 0.3526, 0.7293], ["O", 0.0337, 0.0248, 0.4654], ["B", 0.8677, 0.7166, 0.321], ["B", 0.781, 0.8002, 0.796], ["O", 0.9647, 0.5591, 0.2893], ["O", 0.4336, 0.9603, 0.2288], ["O", 0.4932, 0.6869, 0.8997], ["O", 0.327, 0.5646, 0.7066], ["O", 0.2915, 0.6547, 0.8962], ["B", 0.7848, 0.2067, 0.2756], ["O", 0.0962, 0.6522, 0.7208], ["B", 0.7759, 0.8912, 0.7209], ["B", 0.9902, 0.4504, 0.2851], ["B", 0.052, 0.5899, 0.6768], ["O", 0.6888, 0.4372, 0.6652], ["O", 0.5741, 0.0483, 0.4498], ["O", 0.4243, 0.1686, 0.3411], ["B", 0.5177, 0.5977, 0.4338], ["N", 0.2662, 0.9263, 0.5259], ["B", 0.9963, 0.3562, 0.5899], ["B", 0.7453, 0.5616, 0.798], ["B", 0.0955, 0.0877, 0.4242], ["O", 0.8716, 0.8647, 0.7039], ["O", 0.7253, 0.2749, 0.7681], ["O", 0.5525, 0.6476, 0.3884], ["O", 0.9202, 0.2645, 0.7891], ["N", 0.3729, 0.0487, 0.7074], ["B", 0.7788, 0.0037, 0.5154], ["B", 0.217, 0.8816, 0.8229], ["O", 0.8273, 0.8969, 0.4243], ["B", 0.3055, 0.2847, 0.4501], ["O", 0.5013, 0.8768, 0.8234], ["O", 0.772, 0.0964, 0.2981], ["O", 0.6084, 0.1894, 0.386], ["O", 0.7188, 0.1762, 0.6094], ["O", 0.5725, 0.4836, 0.8982], ["B", 0.4855, 0.0234, 0.7109], ["O", 0.8294, 0.9207, 0.5078], ["O", 0.5116, 0.3376, 0.6099], ["B", 0.4352, 0.9081, 0.8558], ["O", 0.775, 0.5982, 0.34], ["O", 0.6699, 0.1954, 0.2573], ["B", 0.0858, 0.4715, 0.5152], ["O", 0.7798, 0.0823, 0.4792], ["B", 0.7258, 0.4635, 0.5383], ["B", 0.5226, 0.0777, 0.4117], ["O", 0.4924, 0.2229, 0.7655], ["B", 0.9131, 0.7741, 0.7113], ["O", 0.6477, 0.3657, 0.3379], ["B", 0.8508, 0.3786, 0.4927], ["O", 0.8861, 0.9901, 0.2667], ["O", 0.5092, 0.9854, 0.7541], ["B", 0.234, 0.4224, 0.8276], ["O", 0.4038, 0.5868, 0.4526], ["O", 0.1132, 0.3092, 0.8306], ["O", 0.733, 0.0166, 0.5589], ["O", 0.2128, 0.9692, 0.347], ["B", 0.8664, 0.5019, 0.8579], ["B", 0.505, 0.4007, 0.2575], ["B", 0.6989, 0.1343, 0.468], ["O", 0.391, 0.9997, 0.3978], ["O", 0.3651, 0.1689, 0.5578], ["B", 0.0326, 0.2514, 0.7913], ["O", 0.606, 0.4173, 0.5159], ["O", 0.1947, 0.3572, 0.2935], ["B", 0.208, 0.2271, 0.7478], ["O", 0.9075, 0.3224, 0.2725], ["O", 0.1888, 0.7952, 0.7858], ["B", 0.8256, 0.0155, 0.3036], ["B", 0.0979, 0.7492, 0.7489], ["O", 0.7128, 0.9364, 0.6905], ["O", 0.364, 0.7831, 0.6835], ["O", 0.5702, 0.3543, 0.229], ["B", 0.9268, 0.8966, 0.2658], ["B", 0.259, 0.7671, 0.6563], ["O", 0.374, 0.3599, 0.2492], ["B", 0.7037, 0.0487, 0.6965], ["B", 0.2869, 0.4882, 0.4723], ["O", 0.0041, 0.919, 0.6146], ["N", 0.8836, 0.8687, 0.8293], ["O", 0.1254, 0.9142, 0.8414], ["O", 0.7364, 0.4906, 0.5855], ["B", 0.8208, 0.5302, 0.6755], ["N", 0.5895, 0.059, 0.6769], ["O", 0.9112, 0.242, 0.5652], ["B", 0.3627, 0.5862, 0.8865], ["B", 0.6447, 0.4228, 0.6202], ["B", 0.0357, 0.2342, 0.6445], ["B", 0.5974, 0.1173, 0.6324], ["B", 0.4585, 0.2106, 0.5937], ["B", 0.0979, 0.6269, 0.308], ["O", 0.1663, 0.1595, 0.2639], ["B", 0.0881, 0.0362, 0.64], ["B", 0.3152, 0.0465, 0.5399], ["B", 0.1717, 0.05, 0.2503], ["B", 0.8964, 0.9435, 0.4655], ["O", 0.4502, 0.7524, 0.7543], ["O", 0.8027, 0.1509, 0.722], ["B", 0.628, 0.3109, 0.7703], ["O", 0.076, 0.1921, 0.7593], ["O", 0.2079, 0.0586, 0.6584], ["N", 0.1291, 0.5209, 0.3009], ["B", 0.2994, 0.4715, 0.7414], ["O", 0.1649, 0.7493, 0.3282], ["O", 0.289, 0.0525, 0.2392], ["O", 0.5793, 0.4931, 0.2913], ["O", 0.7385, 0.8699, 0.7668], ["O", 0.7532, 0.3844, 0.8711], ["O", 0.2453, 0.3542, 0.4669], ["B", 0.2496, 0.2949, 0.2702], ["O", 0.2319, 0.1721, 0.4239], ["O", 0.2023, 0.8157, 0.2231], ["O", 0.2277, 0.7187, 0.5623], ["N", 0.1502, 0.6347, 0.6406], ["B", 0.3425, 0.0442, 0.3621], ["B", 0.4248, 0.7593, 0.9039], ["O", 0.9793, 0.4038, 0.4854], ["O", 0.2428, 0.8753, 0.6475], ["O", 0.2558, 0.1405, 0.7527], ["H", 0.5068, 0.2858, 0.208], ["H", 0.6728, 0.2778, 0.2471], ["H", 0.507, 0.0471, 0.239], ["H", 0.1171, 0.813, 0.2267], ["H", 0.7754, 0.3353, 0.8934], ["H", 0.0644, 0.6154, 0.8713], ["H", 0.6211, 0.5802, 0.8954], ["H", 0.6362, 0.4533, 0.8927]]}, "structure_after_r2scan": {"lattice_angstrom": [[11.46, 0.0, 0.0], [-5.73, 9.924, 0.0], [0.0, 0.0, 28.473]], "sites_fractional": [["Mo", 0.1949, 0.6423, 0.0729], ["Se", 0.8619, 0.3092, 0.0144], ["Se", 0.8622, 0.3094, 0.1312], ["Mo", 0.3623, 0.9763, 0.0726], ["Se", 0.0287, 0.6424, 0.0142], ["Se", 0.0284, 0.6425, 0.1312], ["Mo", 0.1952, 0.1436, 0.0721], ["Se", 0.8618, 0.8093, 0.0144], ["Se", 0.8627, 0.8099, 0.1313], ["Mo", 0.3627, 0.4766, 0.0729], ["Se", 0.0282, 0.143, 0.0141], ["Se", 0.0291, 0.143, 0.1311], ["Mo", 0.5293, 0.809, 0.0728], ["Se", 0.1955, 0.476, 0.0145], ["Se", 0.1954, 0.4759, 0.1314], ["Mo", 0.5291, 0.3096, 0.0728], ["Se", 0.1954, 0.976, 0.014], ["Se", 0.1947, 0.9771, 0.1299], ["Mo", 0.6958, 0.6428, 0.0731], ["Se", 0.3629, 0.3106, 0.0142], ["Se", 0.3618, 0.3092, 0.131], ["Mo", 0.8623, 0.9765, 0.0728], ["Se", 0.5301, 0.6426, 0.0147], ["Se", 0.5291, 0.6428, 0.1316], ["Mo", 0.6954, 0.1426, 0.0728], ["Se", 0.3617, 0.8087, 0.015], ["Se", 0.3624, 0.8089, 0.131], ["Mo", 0.8622, 0.4761, 0.0727], ["Se", 0.5291, 0.143, 0.0144], ["Se", 0.5289, 0.1429, 0.1311], ["Mo", 0.0285, 0.809, 0.0725], ["Se", 0.6957, 0.4764, 0.0144], ["Se", 0.6959, 0.4761, 0.1313], ["Mo", 0.0287, 0.3093, 0.0728], ["Se", 0.6954, 0.9759, 0.0144], ["Se", 0.6956, 0.9761, 0.1313], ["N", 0.0342, 0.7633, 0.5546], ["O", 0.2214, 0.513, 0.5061], ["B", 0.7829, 0.2069, 0.756], ["O", 0.2256, 0.4742, 0.7965], ["O", 0.8268, 0.5657, 0.8211], ["N", 0.0662, 0.4607, 0.5722], ["B", 0.6969, 0.5382, 0.3227], ["O", 0.0889, 0.1255, 0.3912], ["B", 0.2543, 0.9826, 0.6692], ["B", 0.2313, 0.5218, 0.2918], ["O", 0.7033, 0.6501, 0.7784], ["N", 0.003, 0.0907, 0.6549], ["O", 0.5991, 0.6152, 0.4515], ["B", 0.5754, 0.2981, 0.3604], ["O", 0.0137, 0.318, 0.6426], ["O", 0.8702, 0.8271, 0.2818], ["B", 0.4387, 0.6407, 0.3493], ["B", 0.3227, 0.9575, 0.2342], ["O", 0.7506, 0.2635, 0.4787], ["B", 0.5929, 0.5043, 0.4716], ["B", 0.7755, 0.119, 0.577], ["B", 0.1297, 0.5921, 0.5943], ["O", 0.9715, 0.7801, 0.7348], ["O", 0.6389, 0.4258, 0.7714], ["O", 0.0814, 0.974, 0.2481], ["B", 0.9522, 0.0359, 0.3861], ["N", 0.3485, 0.5972, 0.3184], ["B", 0.4632, 0.875, 0.7793], ["O", 0.8002, 0.6055, 0.686], ["B", 0.9577, 0.873, 0.8342], ["O", 0.8928, 0.4638, 0.6698], ["B", 0.1484, 0.8808, 0.3374], ["O", 0.2968, 0.9349, 0.8399], ["O", 0.0171, 0.8447, 0.3429], ["B", 0.3515, 0.1297, 0.7417], ["B", 0.165, 0.7824, 0.5443], ["B", 0.0077, 0.8274, 0.5855], ["O", 0.2388, 0.449, 0.8786], ["O", 0.4038, 0.8855, 0.9028], ["O", 0.4984, 0.376, 0.4573], ["O", 0.947, 0.4927, 0.8712], ["O", 0.4676, 0.0989, 0.6055], ["O", 0.8835, 0.0401, 0.3485], ["B", 0.341, 0.6866, 0.7244], ["O", 0.8639, 0.4837, 0.5083], ["O", 0.2593, 0.3411, 0.7391], ["O", 0.0819, 0.0406, 0.4682], ["B", 0.8953, 0.7698, 0.3198], ["B", 0.7508, 0.7817, 0.7924], ["O", 0.9866, 0.6305, 0.2822], ["O", 0.4396, 0.9581, 0.2389], ["O", 0.3989, 0.665, 0.9184], ["O", 0.2887, 0.5519, 0.7183], ["O", 0.2258, 0.6568, 0.8853], ["B", 0.8113, 0.2581, 0.2738], ["O", 0.0541, 0.6265, 0.723], ["B", 0.7357, 0.8608, 0.7154], ["B", 0.9924, 0.5109, 0.2751], ["B", 0.0224, 0.5657, 0.6788], ["O", 0.6661, 0.3944, 0.651], ["O", 0.6062, 0.0637, 0.437], ["O", 0.4465, 0.2189, 0.3433], ["B", 0.5026, 0.6241, 0.4266], ["N", 0.2597, 0.8882, 0.5149], ["B", 0.9898, 0.3353, 0.5952], ["B", 0.7196, 0.5452, 0.7931], ["B", 0.1534, 0.1187, 0.4308], ["O", 0.8065, 0.809, 0.6949], ["O", 0.6972, 0.255, 0.7634], ["O", 0.5332, 0.6767, 0.3817], ["O", 0.8831, 0.2344, 0.7882], ["N", 0.3529, 0.0401, 0.7059], ["B", 0.7975, 0.0038, 0.5124], ["B", 0.1732, 0.8737, 0.8198], ["O", 0.8835, 0.946, 0.4217], ["B", 0.3614, 0.3125, 0.4562], ["O", 0.4826, 0.8982, 0.8268], ["O", 0.8581, 0.1942, 0.3016], ["O", 0.6325, 0.2408, 0.3876], ["O", 0.693, 0.145, 0.6033], ["O", 0.565, 0.5064, 0.8675], ["B", 0.4646, 0.0136, 0.7083], ["O", 0.8694, 0.94, 0.5058], ["O", 0.5351, 0.323, 0.5802], ["B", 0.395, 0.9101, 0.8552], ["O", 0.7991, 0.6553, 0.3402], ["O", 0.6814, 0.1916, 0.2581], ["B", 0.0926, 0.4539, 0.5216], ["O", 0.7917, 0.0794, 0.4766], ["B", 0.7676, 0.5001, 0.5301], ["B", 0.5542, 0.1128, 0.4048], ["O", 0.4652, 0.2062, 0.7675], ["B", 0.8582, 0.7292, 0.7062], ["O", 0.6487, 0.4318, 0.3533], ["B", 0.8681, 0.3745, 0.4926], ["O", 0.9306, 0.0544, 0.2667], ["O", 0.4969, 0.981, 0.7511], ["B", 0.1749, 0.3968, 0.8365], ["O", 0.3778, 0.584, 0.444], ["O", 0.065, 0.2731, 0.8354], ["O", 0.736, 0.0002, 0.5545], ["O", 0.2415, 0.014, 0.3441], ["B", 0.8312, 0.4748, 0.8517], ["B", 0.5343, 0.4213, 0.2588], ["B", 0.7178, 0.137, 0.464], ["O", 0.4247, 0.0337, 0.3892], ["O", 0.3791, 0.1416, 0.5362], ["B", 0.9938, 0.2198, 0.794], ["O", 0.6799, 0.5232, 0.5063], ["O", 0.202, 0.402, 0.2695], ["B", 0.179, 0.209, 0.7523], ["O", 0.8845, 0.3928, 0.2636], ["O", 0.1404, 0.7822, 0.7843], ["B", 0.8914, 0.0969, 0.3054], ["B", 0.0506, 0.7267, 0.7476], ["O", 0.6775, 0.9145, 0.6868], ["O", 0.3298, 0.7685, 0.6914], ["O", 0.5471, 0.3226, 0.2366], ["B", 0.9601, 0.9529, 0.2656], ["B", 0.2313, 0.7522, 0.6606], ["O", 0.4181, 0.426, 0.2612], ["B", 0.675, 0.0301, 0.6928], ["B", 0.2965, 0.4873, 0.4759], ["O", 0.9789, 0.8923, 0.6168], ["N", 0.835, 0.8436, 0.8312], ["O", 0.0843, 0.9087, 0.839], ["O", 0.7622, 0.4925, 0.5785], ["B", 0.7888, 0.4892, 0.6702], ["N", 0.5635, 0.0434, 0.6728], ["O", 0.905, 0.2224, 0.5702], ["B", 0.2823, 0.5738, 0.8936], ["B", 0.6532, 0.4032, 0.6039], ["B", 0.0086, 0.2035, 0.6518], ["B", 0.5729, 0.0945, 0.627], ["B", 0.4632, 0.1885, 0.5752], ["B", 0.1188, 0.6786, 0.2996], ["O", 0.2146, 0.2113, 0.2523], ["B", 0.0568, 0.0096, 0.6429], ["B", 0.317, 0.0129, 0.5241], ["B", 0.2057, 0.091, 0.2463], ["B", 0.9435, 0.9705, 0.4649], ["O", 0.4099, 0.745, 0.7647], ["O", 0.7776, 0.1327, 0.7175], ["B", 0.602, 0.2933, 0.7679], ["O", 0.0448, 0.1644, 0.7633], ["O", 0.1858, 0.0463, 0.6561], ["N", 0.1318, 0.5625, 0.2878], ["B", 0.258, 0.4552, 0.752], ["O", 0.1918, 0.7932, 0.3244], ["O", 0.317, 0.0775, 0.2384], ["O", 0.6476, 0.5262, 0.2786], ["O", 0.7147, 0.8555, 0.7627], ["O", 0.7123, 0.3622, 0.8644], ["O", 0.2891, 0.3646, 0.4773], ["B", 0.2815, 0.3472, 0.2611], ["O", 0.2918, 0.1924, 0.4335], ["O", 0.2102, 0.8367, 0.2248], ["O", 0.2051, 0.6988, 0.5653], ["N", 0.1258, 0.6189, 0.6442], ["B", 0.3711, 0.0874, 0.3588], ["B", 0.3496, 0.7514, 0.9066], ["O", 0.9913, 0.3826, 0.49], ["O", 0.2211, 0.8617, 0.6479], ["O", 0.2304, 0.1245, 0.7521], ["H", 0.4611, 0.2417, 0.2298], ["H", 0.655, 0.2551, 0.2458], ["H", 0.5212, 0.0416, 0.2467], ["H", 0.1297, 0.844, 0.2242], ["H", 0.7292, 0.3049, 0.8846], ["H", 0.0306, 0.5743, 0.8647], ["H", 0.5681, 0.5735, 0.8887], ["H", 0.5908, 0.4522, 0.8859]]}, "definitions": "The barrier for holes is the channel's valence edge less the insulator's, and that for electrons is the insulator's conduction edge less the channel's. By our own rule, the glass's valence edge passes over one filled level for every 20 anions, which in oxides usually puts it 0.2 to 0.7 eV under the highest, and with nitrogen can put it further. Its conduction edge passes over up to as many empty levels that are spread over fewer than ten atoms.", "notes_on_the_results": {"caveats": ["The barriers rest on the dipoles of the film's faces, which the potential and the assumed amount of hydrogen set, and the standard errors leave that out. The potential feels no long-range field, and nothing keeps a film unpolarised. So a stack's barriers are for the film's middle, between faces whose own can differ by up to 1 eV in the stacks that count. An insulator that is grown on a sheet may meet it quite differently, and its screening of the sheet's gap isn't included."]}, "run_times": ["r²SCAN and HSE06 on the channel in our DFT code, 2 runs (3 to 12 atoms): 10 to 58 s each on 16 vCPUs (AMD EPYC).", "melt, quench and vibrations of the glass with PET-MAD, 6 runs (136 atoms): 3,116 to 3,662 s each on 4 vCPUs (AMD EPYC).", "r²SCAN relaxation of the glass in our DFT code, 6 runs (136 atoms): 267 to 614 s each on 16 vCPUs (AMD EPYC).", "levels of the glass in our DFT code, once with HSE06 and twice with dielectric-dependent PBE0, 6 runs (136 atoms): 263 to 459 s each on 16 vCPUs (AMD EPYC, Intel Xeon).", "melt and quench of the film with PET-MAD, 16 runs (172 atoms): 2,435 to 3,441 s each on 4 vCPUs (AMD EPYC).", "relaxation of the sheet on the film with PET-MAD and D3, 16 runs (208 atoms): 508 to 1,264 s each on 4 vCPUs (AMD EPYC).", "r²SCAN+rVV10 relaxation of the stack in our DFT code, 16 runs (208 atoms): 75 to 207 s each on 16 vCPUs (AMD EPYC, Intel Xeon)."]}